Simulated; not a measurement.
{"series": "A free film of polar orthorhombic (Pca2₁) Hf0.5Zr0.5O2 with (001) faces, 6 layers of cations thick, at its crystal's own lattice, with n × (NH3 taken up) on each face of the cell", "what_changes": "the number n", "about": "These values are gathered from the members' own records, and the series may have further members that aren't given here. A pair of members is compared in the methods that have both. The methods disagree on it if two put it in opposite orders, each by more than any stated margin, and it's otherwise too close to tell if one is within that margin. Signs are counted likewise. A percentage is null where the mean size is within the margin. Agreement between methods doesn't show that they're right.", "quantities": [{"quantity": "the film's energy over the compound's usual crystal, against free NH3 at 0 K, in meV per cation", "methods_and_checks": ["Single points, in VASP unless another code is named, on r²SCAN+rVV10 structures that the learned potential PET-MAD searched, at 0 K with static nuclei. One-shot HSE06 is HSE06's energy and levels on r²SCAN+rVV10's orbitals, without self-consistency. r²SCAN+rVV10's adsorption energies of water, with no vibrations, against 10 heats measured on oxides' powders: 39% off on average (our mark is 25%), and 10 are too large in size; the changes between them are 59% off (mark 50%), and 26 of 33 go the right way. This missed our marks. r²SCAN+rVV10's adsorption energies of water and ammonia, with no vibrations, against 6 from thermal desorption off single faces of TiO2 and MgO: 24% off on average (our mark is 25%), and 5 are too large in size; the changes between them are 40% off (mark 50%), and 6 of 6 go the right way. This met our marks. r²SCAN+rVV10's surface energies with water, against 7 measured on powders: 62% off on average (our mark is 25%), and 0 are too large in size; the changes between them are 92% off (mark 50%), and 13 of 17 go the right way. This missed our marks. A search with twice the effort, from another seed, found a lower form, by over 0.02 J/m², in 3 of 34 films with an ending or moved ions that keep their phase. The largest gain was 0.09 J/m², or 8% of their mean surface energy. The records give the forms so found, but a film with no such start may have missed as much."], "members": [{"member": "n = 1", "note": "It has left its phase, as it was cut, and its middle fits the monoclinic (P2₁/c) crystal.", "r²SCAN+rVV10": 300.1, "r²SCAN": 262.8, "PBEsol": 238.0, "LDA": 236.6, "one-shot HSE06": 251.4, "HSE06": 250.0}, {"member": "n = 2", "note": "It has left its phase, as it was cut, and its middle fits the monoclinic (P2₁/c) crystal. The first empty level of the film lies so near the vacuum's that it may be a state of the vacuum.", "r²SCAN+rVV10": 187.8, "r²SCAN": 194.5, "PBEsol": 141.8, "LDA": 39.0, "one-shot HSE06": 217.9, "HSE06": 215.9}], "agreement": {"margin": 3.0, "all methods": {"on_each_member's_sign": {"agree": 2, "disagree": 0}, "on_each_pair's_order": {"agree": 1, "disagree": 0}}, "r²SCAN against r²SCAN+rVV10": {"on_each_member's_sign": {"agree": 2, "disagree": 0}, "on_each_pair's_order": {"agree": 1, "disagree": 0}, "mean_difference": -15.3, "mean_absolute_difference_as_percent_of_the_mean_size": 9.0, "mean_absolute_difference_in_changes_between_members_as_percent_of_their_mean_size": 39.2}, "PBEsol against r²SCAN+rVV10": {"on_each_member's_sign": {"agree": 2, "disagree": 0}, "on_each_pair's_order": {"agree": 1, "disagree": 0}, "mean_difference": -54.1, "mean_absolute_difference_as_percent_of_the_mean_size": 22.2, "mean_absolute_difference_in_changes_between_members_as_percent_of_their_mean_size": 14.3}, "LDA against r²SCAN+rVV10": {"on_each_member's_sign": {"agree": 2, "disagree": 0}, "on_each_pair's_order": {"agree": 1, "disagree": 0}, "mean_difference": -106.0, "mean_absolute_difference_as_percent_of_the_mean_size": 43.5, "mean_absolute_difference_in_changes_between_members_as_percent_of_their_mean_size": 76.0}, "one-shot HSE06 against r²SCAN+rVV10": {"on_each_member's_sign": {"agree": 2, "disagree": 0}, "on_each_pair's_order": {"agree": 1, "disagree": 0}, "mean_difference": -9.3, "mean_absolute_difference_as_percent_of_the_mean_size": 16.2, "mean_absolute_difference_in_changes_between_members_as_percent_of_their_mean_size": 70.2}, "HSE06 against r²SCAN+rVV10": {"on_each_member's_sign": {"agree": 2, "disagree": 0}, "on_each_pair's_order": {"agree": 1, "disagree": 0}, "mean_difference": -11.0, "mean_absolute_difference_as_percent_of_the_mean_size": 16.0, "mean_absolute_difference_in_changes_between_members_as_percent_of_their_mean_size": 69.6}}}, {"quantity": "the film's gap, in eV", "methods_and_checks": ["Single points, in VASP unless another code is named, on r²SCAN+rVV10 structures that the learned potential PET-MAD searched, at 0 K with static nuclei. One-shot HSE06 is HSE06's energy and levels on r²SCAN+rVV10's orbitals, without self-consistency. The crystals' ionisation energies in HSE06, one-shot or self-consistent, against 9 from photoemission on oxides and GaN: 7% off on average (our mark is 10%), and 3 are too large in size; the changes between them are 71% off (mark 50%), and 24 of 27 go the right way. This missed our marks. A search with twice the effort, from another seed, found a lower form, by over 0.02 J/m², in 3 of 34 films with an ending or moved ions that keep their phase. The largest gain was 0.09 J/m², or 8% of their mean surface energy. The records give the forms so found, but a film with no such start may have missed as much. With hydrogen on the faces, the levels depend on which of several nearly tied arrangements is lowest. In 33 of our first 94 watered films with several forms, those within 0.1 eV of each other differed by over 0.5 eV in the vacuum's step, and by up to 1.9 eV, or 30% of an ionisation energy. One-shot gaps are wider than self-consistent ones by 10% in TiO2, 32% in CeO2, and within 5% of them in our other compounds that had both."], "members": [{"member": "n = 1", "note": "It has left its phase, as it was cut, and its middle fits the monoclinic (P2₁/c) crystal.", "r²SCAN+rVV10": 4.16, "one-shot HSE06": 5.36, "HSE06": 5.11}, {"member": "n = 2", "note": "It has left its phase, as it was cut, and its middle fits the monoclinic (P2₁/c) crystal. The first empty level of the film lies so near the vacuum's that it may be a state of the vacuum.", "r²SCAN+rVV10": 3.89, "one-shot HSE06": 4.53, "HSE06": 4.43}], "agreement": {"margin": 0.05, "all methods": {"on_each_member's_sign": {"agree": 2, "disagree": 0}, "on_each_pair's_order": {"agree": 1, "disagree": 0}}, "one-shot HSE06 against r²SCAN+rVV10": {"on_each_member's_sign": {"agree": 2, "disagree": 0}, "on_each_pair's_order": {"agree": 1, "disagree": 0}, "mean_difference": 0.92, "mean_absolute_difference_as_percent_of_the_mean_size": 22.9, "mean_absolute_difference_in_changes_between_members_as_percent_of_their_mean_size": 207.4}, "HSE06 against r²SCAN+rVV10": {"on_each_member's_sign": {"agree": 2, "disagree": 0}, "on_each_pair's_order": {"agree": 1, "disagree": 0}, "mean_difference": 0.745, "mean_absolute_difference_as_percent_of_the_mean_size": 18.5, "mean_absolute_difference_in_changes_between_members_as_percent_of_their_mean_size": 151.9}}}, {"quantity": "the vacuum's level beside the polarisation's negative face, over that beside its positive one, in eV", "methods_and_checks": ["Single points, in VASP unless another code is named, on r²SCAN+rVV10 structures that the learned potential PET-MAD searched, at 0 K with static nuclei. One-shot HSE06 is HSE06's energy and levels on r²SCAN+rVV10's orbitals, without self-consistency. It hasn't been checked against measurements. A search with twice the effort, from another seed, found a lower form, by over 0.02 J/m², in 3 of 34 films with an ending or moved ions that keep their phase. The largest gain was 0.09 J/m², or 8% of their mean surface energy. The records give the forms so found, but a film with no such start may have missed as much. With hydrogen on the faces, the levels depend on which of several nearly tied arrangements is lowest. In 33 of our first 94 watered films with several forms, those within 0.1 eV of each other differed by over 0.5 eV in the vacuum's step, and by up to 1.9 eV, or 30% of an ionisation energy."], "members": [{"member": "n = 1", "note": "It has left its phase, as it was cut, and its middle fits the monoclinic (P2₁/c) crystal.", "r²SCAN+rVV10": 1.04, "r²SCAN": 1.04, "PBEsol": 1.0, "LDA": 0.98}, {"member": "n = 2", "note": "It has left its phase, as it was cut, and its middle fits the monoclinic (P2₁/c) crystal. The first empty level of the film lies so near the vacuum's that it may be a state of the vacuum.", "r²SCAN+rVV10": 0.01, "r²SCAN": 0.01, "PBEsol": 0.01, "LDA": 0.01}], "agreement": {"margin": 0.05, "all methods": {"on_each_member's_sign": {"agree": 1, "disagree": 0, "too_close_to_tell": 1}, "on_each_pair's_order": {"agree": 1, "disagree": 0}}, "r²SCAN against r²SCAN+rVV10": {"on_each_member's_sign": {"agree": 1, "disagree": 0, "too_close_to_tell": 1}, "on_each_pair's_order": {"agree": 1, "disagree": 0}, "mean_difference": 0.0, "mean_absolute_difference_as_percent_of_the_mean_size": 0.0, "mean_absolute_difference_in_changes_between_members_as_percent_of_their_mean_size": 0.0}, "PBEsol against r²SCAN+rVV10": {"on_each_member's_sign": {"agree": 1, "disagree": 0, "too_close_to_tell": 1}, "on_each_pair's_order": {"agree": 1, "disagree": 0}, "mean_difference": -0.02, "mean_absolute_difference_as_percent_of_the_mean_size": 3.8, "mean_absolute_difference_in_changes_between_members_as_percent_of_their_mean_size": 3.9}, "LDA against r²SCAN+rVV10": {"on_each_member's_sign": {"agree": 1, "disagree": 0, "too_close_to_tell": 1}, "on_each_pair's_order": {"agree": 1, "disagree": 0}, "mean_difference": -0.03, "mean_absolute_difference_as_percent_of_the_mean_size": 5.7, "mean_absolute_difference_in_changes_between_members_as_percent_of_their_mean_size": 5.8}}}]}